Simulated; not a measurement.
{"formula": "ScHf2N3", "space_group": "P-3m1", "property": "orbital make-up of the electronic states", "method": {"name": "r²SCAN, with Löwdin's projections of the states", "program": "our DFT code", "known_error": "In our tests on 61 crystals, our DFT code and VASP agreed within 0.05 eV on a centre and 1 point on a share nine times in ten, but another choice of orbitals often changes a share by 10 to 60% of itself, and typically moves a centre by 0.1 eV, or by 0.3 for an early metal's d and 0.7 for a metal's p."}, "notes": ["Our DFT code projects the states on free atoms' orbitals, made orthogonal by Löwdin's method, and our own script averages over energy, so counts and shares are approximate.", "A shell's centre is the mean energy of the middle 80% of its filled states, over all its element's atoms, and its marks are the means around their 10% and 90% points. Its count includes its share of the bonds, so a formally empty shell has one too.", "What a shell has below the lowest energy that is counted, as in the 2s bands of N, O and F, is left out, so its count can be short.", "Energies are from the Fermi level, and states are counted down to −12 eV. A shell may have gaps between its marks, so its centre is a mean and needn't be a level. Weight in a distant band can pull a mark far out, and the centre too.", "Densities of states are of both spins, and are converged to about 5%, except beside narrow peaks and in dips. Those at the Fermi level are averaged over about 0.1 eV, so beside a steep edge they take in its tail.", "The rest of the states lies in shells that aren't named, such as most elements' outer s, or in no orbital, as between the atoms. Most metals' empty p shells aren't projected on, so their neighbours' counts and shares take in part of that weight.", "The d shell of Sc is wide enough to take in part of the neighbours' states, so its weight in the filled states and at the Fermi level can be too high.", "These states are calculated without spin–orbit coupling, which would split Hf 5d."], "values": {"filled_shells": {"Sc 3d": {"electrons_per_atom": 1.5, "centre_eV": -4.2, "lower_mark_eV": -6.4, "upper_mark_eV": -0.6}, "Hf 5d": {"electrons_per_atom": 2.3, "centre_eV": -4.82, "lower_mark_eV": -7.4, "upper_mark_eV": -0.7}, "N 2p": {"electrons_per_atom": 4.2, "centre_eV": -5.38, "lower_mark_eV": -7.2, "upper_mark_eV": -3.8}}, "states_at_the_fermi_level_per_eV_per_atom": 0.24, "mean_states_per_eV_per_atom_in_ranges_from_the_fermi_level": {"−1.5 to 0 eV": 0.17, "−0.3 to 0 eV": 0.23, "0 to 0.3 eV": 0.26, "0 to 1.5 eV": 0.33}, "shares_at_the_fermi_level_percent": {"Hf 5d": 56, "Sc 3d": 24, "N 2p": 17, "the rest": 3}, "states_at_the_fermi_level_per_eV_per_atom_of_its_element": {"Sc 3d": 0.35, "Hf 5d": 0.41, "N 2p": 0.08}}, "structure": {"cell": {"a": 3.192, "c": 7.823}, "sites": [["Sc", "1a", 0, 0, 0], ["Hf", "2d", "1/3", "2/3", 0.3326], ["N", "1b", 0, 0, 0.5], ["N", "2d", "1/3", "2/3", 0.8309]], "relaxed_in": "r²SCAN", "starting_structure": "a calculated one from the Open Quantum Materials Database"}, "ground_state": {"method": "r²SCAN", "program": "our DFT code", "energy_above_hull_meV_per_atom": 11, "magnetic_order": "none"}, "notes_on_the_results": {"notes": ["Within 1.5 eV of the Fermi level the density of states, per eV and atom and averaged over about 0.1 eV, is highest (0.40) at +1.40 eV. Within 1.5 eV of the Fermi level it is lowest (0.12) at the lower end of that range."]}, "run_times": {"this_property": ["Our DFT code, r²SCAN single point with density of states (6 atoms, 845 k-points, 5,184-point k-mesh for the density of states): 11 s on 16 vCPUs (AMD EPYC)."]}}